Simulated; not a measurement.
{"formula": "CsRb2KAu4", "space_group": "R-3m", "property": "electric field gradients and quadrupole couplings", "method": {"name": "r²SCAN", "program": "dft", "known_error": "These runs use's own PAW data, which differ from the ground state's."}, "notes": ["The gradients are for atoms at rest. Vzz is the tensor's principal value of largest size. A coupling is the size of eQVzz/h, for the isotope's tabulated quadrupole moment Q (Stone, IAEA, INDC(NDS)-0833, 2021). A site's number counts its element's sites in the structure's order.", "Spin–orbit coupling is left out, which can move the gradients at and beside Au. In our tests it moved some heavy elements' by next to nothing, and Bi's in Bi₂Se₃ by over half.", "The remaining notes are on the crystal's structure and ground state.", "In an intermetallic compound, boride, carbide or silicide of a transition metal, the gap in r²SCAN can be too wide as well as too narrow."], "values": {"sites": {"Cs": {"Vzz_1e21_V_per_m2": -0.26, "asymmetry": 0.0, "isotope": "133Cs", "quadrupole_coupling_size_MHz": 0.022, "highest_NQR_line_MHz": 0.005}, "Rb": {"Vzz_1e21_V_per_m2": 0.31, "asymmetry": 0.0, "isotope": "87Rb", "quadrupole_coupling_size_MHz": 1.01, "highest_NQR_line_MHz": 0.507}, "K": {"Vzz_1e21_V_per_m2": -0.125, "asymmetry": 0.0, "isotope": "39K", "quadrupole_coupling_size_MHz": 0.182, "highest_NQR_line_MHz": 0.091}, "Au1": {"Vzz_1e21_V_per_m2": 0.59, "asymmetry": 0.0, "Vzz_axis": "along c (along its bonds to Cs and Rb)", "isotope": "197Au", "quadrupole_coupling_size_MHz": 7.77, "highest_NQR_line_MHz": 3.88}, "Au2": {"Vzz_1e21_V_per_m2": -0.42, "asymmetry": 0.0, "Vzz_axis": "along c (along its bonds to K and Rb)", "isotope": "197Au", "quadrupole_coupling_size_MHz": 5.6, "highest_NQR_line_MHz": 2.8}}}, "structure": {"cell": {"a": 5.797, "c": 28.512}, "sites": [["Cs", "3a", 0, 0, 0], ["Rb", "6c", 0, 0, 0.2495], ["K", "3b", 0, 0, 0.5], ["Au", "6c", 0, 0, 0.1286], ["Au", "6c", 0, 0, 0.38]], "relaxed_in": "r²SCAN", "starting_structure": "a calculated one from the Alexandria database"}, "ground_state": {"method": "r²SCAN", "program": "dft", "energy_above_hull_meV_per_atom": 30, "magnetic_order": "none"}, "notes_on_the_results": {"notes": ["By Löwdin's projections in the DFT code, Au1's d orbitals hold 9.93 electrons, and dxy + dx²−y² − (dxz + dyz)/2 − dz² is +0.01, with z along the axis of Vzz; Au2's d orbitals hold 9.89 electrons, and dxy + dx²−y² − (dxz + dyz)/2 − dz² is −0.01, with z along the axis of Vzz. These counts move charge from anions to cations, so they compare only between sites with like neighbours, and to about 0.03 electron. A positive imbalance makes Vzz more positive, but uneven p orbitals, which aren't counted, often outweigh it.", "The gradient at Au1 and Au2 is less sure than the known error says. Those of linear gold(I) were 11 to 38% too small, and those of square-planar gold(III) up to 1.9 mm/s off, most of all where the measured one is near zero."]}, "run_times": {"this_property": ["r²SCAN single point with electric field gradients (8 atoms, 196 k-points): 32 s on 4 vCPUs (Intel Xeon).", "r²SCAN single point (8 atoms, 196 k-points): 31 s on 4 vCPUs (Intel Xeon).", "Together these used 4.2 vCPU-minutes."]}}